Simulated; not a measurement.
{"formula": "FrCr5Te8", "space_group": "C2/m", "property": "relaxed structure and formation energy", "method": {"name": "r²SCAN+rVV10", "program": "dft", "known_error": "On compounds with a large volume per atom in our tests, it missed measured formation enthalpies by 0.06 eV per atom and volumes by 1.7% on average."}, "notes": ["DFT took every step of the relaxation. No distortion of lower symmetry was looked for, except any that an order of spins or orbitals brings, so the crystal may be unstable against one.", "The values with spin–orbit coupling rest on a further run, with no atom moved and the spins started along c. All the others leave it out.", "The hull is built from a list of measured and predicted phases of these elements, in the same method. Most of those were relaxed by a learned potential and then loosely by DFT, which in a few left the potential's cell as it was.", "The states at the Fermi level are averaged over about 0.1 eV.", "A label such as Cr1 counts that element's sites, in the structure's order.", "Our list of phases has no other structure of this formula, so none was compared.", "Nearly all the compounds of Fr from which the hull is built are copies of like elements' compounds, so a missing competing phase is likelier than usual.", "Francium has no stable isotope, so this crystal is radioactive.", "r²SCAN+rVV10 can give a metal moments that are too large, or that the real one lacks, and can choose the wrong order.", "r²SCAN's large moments on Cr made several metals' volumes over 5% too large in our tests."], "values": {"formation_energy_eV_per_atom": -0.582, "energy_above_hull_meV_per_atom": 0, "band_gap_eV": 0.0, "states_at_fermi_level_per_eV_per_atom": 0.2, "unenhanced_sommerfeld_coefficient_mJ_per_K2_per_mol_of_atoms": 0.48, "density_g_per_cm3": 6.44, "volume_Å3_per_atom": 27.7, "magnetic_order": "ferromagnetic", "kind_of_order_is_decided_in_this_method": true, "net_moment_μB_per_formula_unit": 15.0, "formation_energy_with_spin_orbit_eV_per_atom": -0.579, "band_gap_with_spin_orbit_eV": 0.0, "states_at_fermi_level_with_spin_orbit_per_eV_per_atom": 0.23, "dimensions_of_bonding": 3, "is_polar": false, "nearest_neighbours_Å": {"Cr–Te": 2.69, "Fr–Te": 3.88}, "neighbours": {"Fr": "10 Te (4 at 3.88, 2 at 3.99 and 4 at 4.06 Å) and 2 Fr at 4.00 Å", "Cr1 and Cr2": "6 Te at 2.69 to 2.85 Å [CrTe₆ octahedron, angles 85 to 96°]", "Cr3": "6 Te at 2.71 to 2.82 Å [CrTe₆ octahedron, angles 88 to 95°]", "Te1": "4 Cr (1 at 2.72, 2 at 2.74 and 1 at 2.80 Å) and 1 Fr at 3.99 Å", "Te2": "5 Cr (1 at 2.77, 2 at 2.82 and 2 at 2.85 Å)", "Te3 and Te4": "3 Cr at 2.69 to 2.73 Å and 2 Fr at 3.88 to 4.06 Å"}, "shortest_distances_of_other_pairs_Å": {"Cr–Cr": 3.26}, "lowest_mixture_of_other_formulas": [{"formula": "Fr2Cr3Te6", "space_group": "C2/m", "share_of_atoms": 0.393, "formation_energy_eV_per_atom": -0.681, "structure_is_by_analogy": true}, {"formula": "Cr2Te3", "space_group": "P-31c", "share_of_atoms": 0.357, "formation_energy_eV_per_atom": -0.454, "structure_is_from": "the Materials Project"}, {"formula": "Cr3Te4", "space_group": "C2/m", "share_of_atoms": 0.25, "formation_energy_eV_per_atom": -0.456, "structure_is_from": "the Materials Project"}], "energy_above_that_mixture_meV_per_atom": -38}, "structure": {"cell": {"a": 20.507, "b": 3.999, "c": 9.754, "beta": 104.16}, "sites": [["Fr", "2a", 0, 0, 0], ["Cr", "2d", 0, 0.5, 0.5], ["Cr", "4i", 0.1604, 0, 0.4867], ["Cr", "4i", 0.2041, 0, 0.8315], ["Te", "4i", 0.0736, 0, 0.6575], ["Te", "4i", 0.2604, 0, 0.3413], ["Te", "4i", 0.3286, 0, 0.0082], ["Te", "4i", 0.4102, 0, 0.6661]], "relaxed_in": "r²SCAN+rVV10", "before_relaxation": {"source": "a guess, made by putting other elements into another crystal's structure, with its cell estimated from like compounds, by learned potentials and a fit to DFT's volumes", "space_group": "C2/m", "cell": {"a": 20.72, "b": 4.035, "c": 9.839, "beta": 104.47}, "sites": [["Fr", "2a", 0, 0, 0], ["Cr", "2d", 0, 0.5, 0.5], ["Cr", "4i", 0.1601, 0, 0.4848], ["Cr", "4i", 0.2043, 0, 0.8312], ["Te", "4i", 0.0739, 0, 0.6553], ["Te", "4i", 0.261, 0, 0.3425], ["Te", "4i", 0.328, 0, 0.0099], ["Te", "4i", 0.4111, 0, 0.6664]]}}, "notes_on_the_results": {"notes": ["Through its 6 Te, Cr1 shares edges with 6 Cr, and corners with 4 Cr (Cr–Te–Cr 131°). Through its 6 Te, Cr2 shares a face with 1 Cr, edges with 6 Cr, and corners with 4 Cr (Cr–Te–Cr 130 to 131°). Through its 6 Te, Cr3 shares a face with 1 Cr, edges with 4 Cr, and corners with 6 Cr (Cr–Te–Cr 130 to 131°). That count leaves out Fr.", "The formation energy is relative to bcc Fr (a calculated form, as the solid has never been made), antiferromagnetic bcc Cr and trigonal Te.", "The relaxed crystal is itself among the listed phases, one built by analogy with a form of CsCr₅Te₈."]}, "run_times": {"relaxation_and_ground_state": ["r²SCAN+rVV10 single point (14 atoms, 24 k-points, spin-polarised): 60 s on 4 vCPUs (AMD EPYC).", "r²SCAN+rVV10 single point, 35 runs (spin-polarised): from 29 s (14 atoms, 160 k-points, light settings) to 5.2 min (56 atoms, 40 k-points, light settings) on 16 vCPUs, summing to 66 min.", "r²SCAN+rVV10 relaxation, 2 runs (spin-polarised): 3.8 min (28 atoms, 60 k-points, 5 steps) and 3.8 min (14 atoms, 108 k-points, 6 steps) on 16 vCPUs.", "r²SCAN+rVV10 single point with band energies, 2 runs (14 atoms, 320 k-points, spin-polarised): 78 s (bands at 21 k-points) and 5.6 min (bands at 204 k-points) on 16 vCPUs.", "r²SCAN+rVV10 single point with density of states (14 atoms, 60 k-points, 480-point k-mesh for the density of states, spin-polarised): 1.7 min on 16 vCPUs (Intel Xeon).", "r²SCAN+rVV10+SOC single point with density of states (14 atoms, 60 k-points, 480-point k-mesh for the density of states): 14 min on 16 vCPUs (Intel Xeon).", "Together these used 26 vCPU-hours."]}}